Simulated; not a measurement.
{"what": "the Si 2p, O 1s and C 1s XPS lines at a defect", "defect": "a vacancy of C", "place": "2.2 Å into the 4H-SiC from interface 2, 4H-SiC(11-20) under SiO₂", "stack": "SiO₂ on 4H-SiC(11-20)", "series": ["XPS lines: the C vacancy in a stack of SiO₂ on 4H-SiC(11-20), by its depth at interface 2, 4H-SiC(11-20) under SiO₂"], "model": "The clean cell has 247 atoms and is 10.7 × 10.1 Å in the plane. It repeats 15 Å of 4H-SiC and 11 Å of amorphous SiO₂, with no vacuum. In the plane the 4H-SiC has r²SCAN's lattice constant (a = 3.078 Å). The film is one small, fully bonded network of about 2.2 g/cm³, which stands in for the glass. Interface 1 has seven Si–O, four C–Si and three C–O bonds to the film. Interface 2 has seven Si–O, five C–Si and two C–O bonds to the film. The cell is one of 48 networks that were annealed by switching bonds under a model of springs, with four H atoms on chosen sorts of site. The learned potential PET-MAD relaxed the lowest, and r²SCAN chose among eight for a low energy, a clean gap, a small field in the channel and a usual density. The cell was aged until 47 anneals and pushes with PET-MAD proposed nothing that r²SCAN put 0.01 eV lower. r²SCAN then relaxed its atoms and its period. A real interface has many local structures, and this is only one.", "method": "XPS binding energies by ΔSCF in VASP 6.6.1, with plane waves to 420 eV and PAW potentials, in the screened hybrid HSE06, the meta-GGA r²SCAN and the GGA PBEsol, each self-consistent. A binding energy is the total energy with one core electron taken from one atom, less the ground state's, with the atoms held. The valence electrons relax about the hole. The hole is spherical and has no spin, and the other core electrons are frozen, so there are no multiplets, spin–orbit splittings, satellites or widths. The structures were relaxed beforehand in our DFT code's HSE06. The runs have the one k-point (¼, ¼, ¼). The electron leaves the cell, and the hole's periodic images are removed by this study's own solution of Komsa and Pasquarello's model, with the layers' calculated optical permittivities. That leaves a lone hole at its nearest interface, with the thick layer on each side going on for ever, and with any layer of under 8.5 Å between them as it is. No layer has free carriers. The defect has the lowest form that a search found near its site, from starts that were built by rule or proposed by learned potentials. It's named as it was built, and its bonds show what it became. Only a few of the added and near atoms have a hole. Most near ones were picked for a bond to an added atom or for the largest change of their potential in our DFT code, so they aren't typical. Each charge has the spin that a search for lower electronic states found in our DFT code, and keeps it with the hole. Of the charges that stayed at the defect, those given are up to three that HSE06 has lowest as the Fermi level crosses the gap of 4H-SiC, with the one at its top, and the neutral one of a bare O vacancy. None under −4 was tried, and those over +4 only for some impurities and added protons. The defect's own images are removed by that model too, with static permittivities, and its cell is lined up with the clean stack at the far atoms. The PAW files are C, H, O and Si_GW. VASP's warning from BRMIX comes once, as a charged cell's run starts from neutral atoms' densities, and is harmless there. Where mixing didn't settle, a run went on by direct minimisation, and any error from FEXCP is that first try's.", "known_errors": "Against measurements, this study's HSE06 values (r²SCAN's at metals) were off on average by 0.32 eV (28.4%) in 55 shifts of atoms at interfaces or defects (with the right sign in 50 of the 51 of 0.3 eV or more), 0.33 eV (12.1%) in 16 shifts between layers (with the right sign in 16 of the 16 of 0.3 eV or more) and 0.42 eV (42% of a typical shift of 1 eV) in 38 lines counted from another element's or from a metal's Fermi level. Our marks are 25% with nine right signs in ten for each of the first two groups, and 0.5 eV for the third. By those, the first misses. Without GeO₂'s values, whose miss led us to change Ge's PAW file, the first group was 0.29 eV (26.6%) off, and the first misses. 49 more measured values have no calculated one. A measured peak's assignment to a bonding is itself often inferred, and some were measured on another shell, as Ga's and Ge's 3d. Of the shifts in the first two groups, Si's 36 were 0.20 eV (10.8%) off; O's 12 were 0.50 eV (32.1%) off. As a test of the frozen core, HSE06's shifts between gas molecules were set against all-electron ΔSCF in PySCF: Si 2p was, on average over 5 shifts, 0.26 eV (12%) too large; O 1s was, on average over 15 shifts, 0.02 eV (1%) off; C 1s was, on average over 6 shifts, 0.09 eV (2%) off, mostly too large. In r²SCAN, a cell of twice the area moved six shifts in three clean stacks by up to 0.04 eV (4% of a shift of 1 eV), and a 4 × 4 mesh of k-points by up to 0.01. A shift between two layers includes this model's interface dipole. Its error can only be judged from the band offsets, which have the functional's own error too. Over this study's defects the size checks average 0.02, 0.03 and 0.07 eV at charges 0, ±1 and ±2 (about 9, 3 and 6% of the initial-state changes), though far-reaching forms have none. At ±3 and ±4, where few have one, the correction for the defect's images averages 0.4 eV (25%). No higher charge has one, so those are the least sure. ", "notes": ["With the defect in charge +1, a neighbouring O has moved into the vacant site; O235 lies 3.1 Å from its own site in the clean stack; O235 has moved onto the site of C32.", "With the defect in charge 0, a neighbouring O has moved into the vacant site; O235 lies 3.2 Å from its own site in the clean stack; O235 has moved onto the site of C32.", "An unpaired electron splits the lines of the atoms that it lies on, and the values are of the mean.", "No value is given where it wasn't run, as r²SCAN's hole had drawn electrons into an empty level. That is so in HSE06 for C14 in charge +1.", "No value is given where the hole pulls an empty level under the filled ones, and draws electrons into it, which sudden photoemission need not do. That is so in r²SCAN and PBEsol for C14 in charge +1."], "conventions": "A shift is positive where the binding energy is higher, and counts from a layer's mean line in the clean stack: Si 2p and C 1s from that of the 4H-SiC and O 1s from that of the amorphous SiO₂. A mean line is that of the layer's regular inner atoms, with their mean initial state and the mean screening of up to three of them. A shift's initial-state part is that of the core's Kohn–Sham level in the ground state, and its final-state part is the rest, which comes from how the hole is screened. Each binding energy is calculated as a difference from the same line in a gas, and put on an absolute scale by the measured Si 2p at 107.3 eV in SiH₄ (as given in Ozaki, arXiv:1607.05544, 2016), O 1s at 539.9 eV in H₂O (as given in Huang, J. Chem. Theory Comput., 20, 7990, 2024) and C 1s at 290.91 eV in CH₄ (as given in Huang, J. Chem. Theory Comput., 20, 7990, 2024). A shift uses no measured value. The valence edge of 4H-SiC is its bulk's, at the layer's middle in the clean stack, in each functional's own bands, and a crystal's includes spin–orbit coupling. Its distance from this cell's last filled level is our DFT code's, with r²SCAN's for PBEsol. A measurement from the Fermi level is higher by that level's height over the edge. An IAO charge is an atom's charge in our DFT code's intrinsic atomic orbitals, in HSE06, without the hole. Atoms keep their numbers in the clean stack. A depth counts from the plane that divides two layers, which an interface's own atoms can lie on either side of. Both interfaces are 4H-SiC(11-20) under SiO₂. Added atoms follow the last. A change is an atom's binding energy with the defect, less its own in the clean stack. Places in Å count from the defect's centre, with z across the layers. A size check is what a cell of twice the area, relaxed again, would add to a line's initial-state part, going by the potential at that atom in our DFT code's HSE06. The values don't include it.", "mean_lines_of_the_clean_stack": [{"line": "Si 2p", "layer": "4H-SiC", "inner_atoms": 48, "of_which_a_hole_counts_in_the_mean": 1, "shift_eV": "the zero", "Si 2p binding energy from the valence edge of 4H-SiC, eV": {"HSE06": 99.23, "r²SCAN": 99.61, "PBEsol": 99.81}, "standard_deviation_of_their_initial_state_shifts_in_PBEsol_eV": 0.04, "slope_of_the_layer's_initial_state_shifts_along_z_in_PBEsol_eV_per_nm": -0.04, "part of the line that is screening by the other layers, in the continuum model, eV": 0.04}, {"line": "C 1s", "layer": "4H-SiC", "inner_atoms": 48, "of_which_a_hole_counts_in_the_mean": 1, "shift_eV": "the zero", "C 1s binding energy from the valence edge of 4H-SiC, eV": {"HSE06": 281.5, "r²SCAN": 281.83, "PBEsol": 282.27}, "standard_deviation_of_their_initial_state_shifts_in_PBEsol_eV": 0.05, "slope_of_the_layer's_initial_state_shifts_along_z_in_PBEsol_eV_per_nm": -0.04, "part of the line that is screening by the other layers, in the continuum model, eV": 0.04}, {"line": "Si 2p", "layer": "amorphous SiO₂", "inner_atoms": 14, "of_which_a_hole_counts_in_the_mean": 3, "shift_eV": {"HSE06": 2.46, "r²SCAN": 2.53, "PBEsol": 2.36}, "Si 2p binding energy from the valence edge of 4H-SiC, eV": {"HSE06": 101.69, "r²SCAN": 102.14, "PBEsol": 102.17}, "standard_deviation_of_their_initial_state_shifts_in_PBEsol_eV": 0.17, "slope_of_the_layer's_initial_state_shifts_along_z_in_PBEsol_eV_per_nm": -0.17, "part of the line that is screening by the other layers, in the continuum model, eV": -0.17}, {"line": "O 1s", "layer": "amorphous SiO₂", "inner_atoms": 26, "of_which_a_hole_counts_in_the_mean": 3, "shift_eV": "the zero", "O 1s binding energy from the valence edge of 4H-SiC, eV": {"HSE06": 530.8, "r²SCAN": 531.32, "PBEsol": 531.57}, "standard_deviation_of_their_initial_state_shifts_in_PBEsol_eV": 0.13, "slope_of_the_layer's_initial_state_shifts_along_z_in_PBEsol_eV_per_nm": -0.17, "part of the line that is screening by the other layers, in the continuum model, eV": -0.19}], "the_same_atoms_in_the_clean_stack": [{"atom": "Si19", "place": "2.2 Å into the 4H-SiC from interface 2", "bonds_angstrom": {"C32": 1.869, "C20": 1.884, "C38": 1.893, "C6": 1.901}, "iao_charge": 1.03, "Si 2p shift, eV": {"HSE06": 0.01, "r²SCAN": 0.0, "PBEsol": -0.01}, "parts_of_PBEsol's_shift_eV": {"initial_state": -0.07, "final_state": 0.06}}, {"atom": "O235", "place": "0.6 Å into the amorphous SiO₂ from interface 2", "bonds_angstrom": {"Si175": 1.621, "Si15": 1.634}, "bond_angles_degrees": [130], "iao_charge": -0.89, "O 1s shift, eV": {"HSE06": -0.64, "r²SCAN": -0.64, "PBEsol": -0.66}, "parts_of_PBEsol's_shift_eV": {"initial_state": 0.21, "final_state": -0.87}}, {"atom": "C14", "place": "0.6 Å into the 4H-SiC from interface 2", "bonds_angstrom": {"O214": 1.449, "Si15": 1.87, "Si13": 1.901, "Si27": 1.956}, "iao_charge": -0.57, "C 1s shift, eV": {"HSE06": 1.83, "r²SCAN": 1.83, "PBEsol": 1.75}, "parts_of_PBEsol's_shift_eV": {"initial_state": 1.48, "final_state": 0.27}}], "with_the_defect": [{"charge": "+1", "net_spin_moment_mu_B": 1, "hirshfeld_spins_in_dft's_HSE06": {"C14": 0.59}, "Fermi levels at which our DFT code's HSE06 has it lowest of the charges that stayed at the defect, in eV over the valence edge of 4H-SiC where that layer comes nearest, in a gap of 3.13 eV": [0.0, 1.64], "place": "2.2 Å into the 4H-SiC from interface 2", "new_bonds_angstrom": {"Si15–Si175": 2.45, "Si15–O214": 1.64, "Si19–O235": 1.83, "Si31–O235": 1.84, "Si47–O235": 1.83}, "broken_bonds_angstrom": {"C14–O214": 2.42, "Si15–O235": 2.94, "Si175–O235": 3.22}, "atoms_with_a_hole": [{"atom": "Si19", "which": "1.9 Å from the defect's centre", "place": "2.3 Å into the 4H-SiC from interface 2", "bonds_angstrom": {"O235": 1.835, "C38": 1.849, "C20": 1.858, "C6": 1.864}, "iao_charge": 1.19, "Si 2p shift, eV": {"HSE06": 1.54, "r²SCAN": 1.49, "PBEsol": 1.36}, "parts_of_PBEsol's_shift_eV": {"initial_state": 1.24, "final_state": 0.12}, "change_eV": {"HSE06": 1.53, "r²SCAN": 1.5, "PBEsol": 1.37}, "parts_of_PBEsol's_change_eV": {"initial_state": 1.32, "final_state": 0.05}, "size_check_eV": -0.03}, {"atom": "O235", "which": "0.3 Å from the defect's centre", "place": "2.5 Å into the 4H-SiC from interface 2", "bonds_angstrom": {"Si47": 1.825, "Si19": 1.835, "Si31": 1.844}, "bond_angles_degrees": [115, 116, 117], "iao_charge": -0.78, "O 1s shift, eV": {"HSE06": 1.32, "r²SCAN": 1.27, "PBEsol": 1.07}, "parts_of_PBEsol's_shift_eV": {"initial_state": 2.77, "final_state": -1.7}, "change_eV": {"HSE06": 1.96, "r²SCAN": 1.9, "PBEsol": 1.74}, "parts_of_PBEsol's_change_eV": {"initial_state": 2.56, "final_state": -0.82}, "size_check_eV": 0.01}, {"atom": "C14", "which": "2.8 Å from the defect's centre", "place": "1.0 Å into the 4H-SiC from interface 2", "bonds_angstrom": {"Si27": 1.825, "Si13": 1.835, "Si15": 1.836}, "bond_angles_degrees": [115, 118, 127], "iao_charge": -0.86, "size_check_eV": -0.02}], "near_atoms_angstrom": {"O235": [0.1, -0.16, 0.28], "Si19": [1.78, 0.55, 0.07], "Si47": [-0.92, 0.56, 1.61], "Si31": [0.01, -1.99, 0.09], "Si15": [-1.23, 0.55, -2.24], "C14": [-2.55, -0.25, -1.24], "C20": [1.71, 2.4, 0.0], "C12": [0.95, -2.4, -1.44], "C48": [-0.9, 2.42, 1.43], "C6": [2.63, -0.14, -1.44], "Si175": [0.53, -1.07, -2.78], "Si29": [-0.05, 3.06, -0.19], "C38": [2.65, -0.09, 1.57], "C46": [-2.66, -0.09, 1.57], "C64": [-0.02, -0.08, 3.1], "C24": [-1.76, -2.59, 0.04], "C44": [0.88, -2.61, 1.59]}, "PBEsol's initial-state changes of the near atoms' lines, with no hole, eV": {"O235 1s": 2.56, "Si19 2p": 1.32, "Si47 2p": 1.28, "Si31 2p": 1.2, "Si15 2p": 0.32, "C14 1s": -1.0, "C20 1s": 0.73, "C12 1s": 0.64, "C48 1s": 0.73, "C6 1s": 0.66, "Si175 2p": 0.31, "Si29 2p": 0.71, "C38 1s": 0.48, "C46 1s": 0.44, "C64 1s": 0.47, "C24 1s": 0.59, "C44 1s": 0.45}}, {"charge": "0", "net_spin_moment_mu_B": 0, "Fermi levels at which our DFT code's HSE06 has it lowest of the charges that stayed at the defect, in eV over the valence edge of 4H-SiC where that layer comes nearest, in a gap of 3.13 eV": [1.65, 3.13], "place": "2.2 Å into the 4H-SiC from interface 2", "new_bonds_angstrom": {"Si15–Si175": 2.45, "Si15–O214": 1.63, "Si19–O235": 1.82, "Si31–O235": 1.84, "Si47–O235": 1.81}, "broken_bonds_angstrom": {"C14–O214": 2.53, "Si15–O235": 3.0, "Si175–O235": 3.22}, "atoms_with_a_hole": [{"atom": "Si19", "which": "1.9 Å from the defect's centre", "place": "2.3 Å into the 4H-SiC from interface 2", "bonds_angstrom": {"O235": 1.818, "C38": 1.853, "C20": 1.861, "C6": 1.863}, "iao_charge": 1.19, "Si 2p shift, eV": {"HSE06": 1.11, "r²SCAN": 1.07, "PBEsol": 0.98}, "parts_of_PBEsol's_shift_eV": {"initial_state": 0.85, "final_state": 0.13}, "change_eV": {"HSE06": 1.1, "r²SCAN": 1.08, "PBEsol": 0.99}, "parts_of_PBEsol's_change_eV": {"initial_state": 0.92, "final_state": 0.07}, "size_check_eV": 0.01}, {"atom": "O235", "which": "0.4 Å from the defect's centre", "place": "2.6 Å into the 4H-SiC from interface 2", "bonds_angstrom": {"Si47": 1.813, "Si19": 1.818, "Si31": 1.839}, "bond_angles_degrees": [116, 116, 118], "iao_charge": -0.78, "O 1s shift, eV": {"HSE06": 0.82, "r²SCAN": 0.77, "PBEsol": 0.65}, "parts_of_PBEsol's_shift_eV": {"initial_state": 2.27, "final_state": -1.62}, "change_eV": {"HSE06": 1.46, "r²SCAN": 1.41, "PBEsol": 1.31}, "parts_of_PBEsol's_change_eV": {"initial_state": 2.06, "final_state": -0.75}, "size_check_eV": 0.01}, {"atom": "C14", "which": "2.9 Å from the defect's centre", "place": "1.0 Å into the 4H-SiC from interface 2", "bonds_angstrom": {"Si27": 1.754, "Si15": 1.761, "Si13": 1.784}, "bond_angles_degrees": [114, 117, 128], "iao_charge": -1.25, "C 1s shift, eV": {"HSE06": -2.02, "r²SCAN": -1.96, "PBEsol": -1.83}, "parts_of_PBEsol's_shift_eV": {"initial_state": -1.78, "final_state": -0.05}, "change_eV": {"HSE06": -3.84, "r²SCAN": -3.79, "PBEsol": -3.59}, "parts_of_PBEsol's_change_eV": {"initial_state": -3.26, "final_state": -0.33}, "size_check_eV": -0.05}], "near_atoms_angstrom": {"O235": [0.12, -0.17, 0.31], "Si19": [1.77, 0.54, 0.07], "Si47": [-0.94, 0.54, 1.6], "Si31": [-0.01, -1.99, 0.08], "Si15": [-1.31, 0.52, -2.23], "C14": [-2.6, -0.21, -1.29], "C20": [1.7, 2.39, 0.01], "C48": [-0.9, 2.41, 1.43], "C12": [0.94, -2.4, -1.44], "Si175": [0.5, -1.04, -2.76], "C6": [2.63, -0.15, -1.44], "Si29": [-0.07, 3.05, -0.21], "C38": [2.65, -0.1, 1.58], "C64": [-0.03, -0.09, 3.1], "C46": [-2.68, -0.09, 1.6], "C24": [-1.77, -2.6, 0.05], "C44": [0.87, -2.62, 1.59]}, "PBEsol's initial-state changes of the near atoms' lines, with no hole, eV": {"O235 1s": 2.06, "Si19 2p": 0.92, "Si47 2p": 0.89, "Si31 2p": 0.77, "Si15 2p": -0.66, "C14 1s": -3.26, "C20 1s": 0.4, "C48 1s": 0.38, "C12 1s": 0.18, "Si175 2p": -0.31, "C6 1s": 0.22, "Si29 2p": 0.37, "C38 1s": 0.12, "C64 1s": 0.12, "C46 1s": -0.23, "C24 1s": -0.03, "C44 1s": 0.09}}], "agreement_of_the_functionals_on_the_changes": {"margin": 0.1, "all methods": {"on_each_atom's_sign": {"agree": 5, "disagree": 0}, "on_each_pair's_order": {"agree": 9, "disagree": 0, "too_close_to_tell": 1}}, "r²SCAN against HSE06": {"on_each_atom's_sign": {"agree": 5, "disagree": 0}, "on_each_pair's_order": {"agree": 9, "disagree": 0, "too_close_to_tell": 1}, "mean_difference": -0.022, "mean_absolute_difference_as_percent_of_the_mean_size": 2.1, "mean_absolute_difference_in_changes_between_atoms_as_percent_of_their_mean_size": 2.1}, "PBEsol against HSE06": {"on_each_atom's_sign": {"agree": 5, "disagree": 0}, "on_each_pair's_order": {"agree": 9, "disagree": 0, "too_close_to_tell": 1}, "mean_difference": -0.078, "mean_absolute_difference_as_percent_of_the_mean_size": 9.0, "mean_absolute_difference_in_changes_between_atoms_as_percent_of_their_mean_size": 8.2}}, "median minutes for one hole on 32 CPUs, with each functional starting from the last one's orbitals": {"PBEsol": 2.6, "r²SCAN": 3.2, "HSE06": 14.5}, "run_times": ["single points of the ground state in VASP, in PBEsol, then r²SCAN, then HSE06, 3 runs (246 to 247 atoms): 1,082 to 2,574 s each on 32 vCPUs (AMD EPYC).", "single points with a core hole in VASP, in PBEsol, then r²SCAN, then HSE06, 16 runs (246 to 247 atoms): 882 to 2,914 s each on 32 vCPUs (AMD EPYC, Intel Xeon).", "single points with a core hole in VASP, in PBEsol, then r²SCAN (246 atoms): 1,345 s on 32 vCPUs (Intel Xeon)."]}